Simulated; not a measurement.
{"material": "amorphous Zn₅₅Ga₂₈Zr₁₇ oxide", "family": "amorphous oxide semiconductors", "design": {"base": "Zn", "second": "Ga", "second_percent": 28, "third": "Zr", "third_percent": 17, "fourth": null, "fourth_percent": 0}, "nominal_atomic_percent": {"Ga": 12.12, "O": 56.71, "Zn": 23.81, "Zr": 7.36}, "method": "One cell of this glass, which learned potentials quenched from the melt and DFT then relaxed. One cell's values scatter about the glass's. Springs kept the hot anions from pairing. So fast a quench leaves more disorder than a real glass has, and the composition may really crystallise or unmix. VASP then calculated the cells in r²SCAN+rVV10 at one k-point, without spin. A cell counts as relaxed if no force is over 0.15 eV/Å. A learned potential proposes how the ions follow a strain or a field, and directions in which it slides are pinned. That can leave one cell's modulus a fifth too high. The moduli are Voigt's averages, an upper bound. Neighbours are counted within 1.32 times the cation's usual distance to its three nearest anions, and their means are over the cations. The mean bond length averages each kind of bond's median. The formation energy is from the elements' crystals and molecules, whose runs had their own cutoff and k-meshes, with no correction. The electrons' responses are plain r²SCAN's. ε∞ is from our DFT code, by perturbation theory on a 3×3×3 mesh, with the cells as VASP had relaxed them. The ions' part of κ is VASP's, with Born charges from a finite field at one k-point. The spectrum is VASP's, of independent electrons on a 3×3×3 mesh, with the empty bands raised by HSE06's shift. Tauc's line is fitted where α is 30,000 to 200,000 per cm, and no gap is given where it ends well below the cells' lowest transitions. The index is at 633 nm, from our DFT code's ε∞, with that spectrum's dispersion.", "check_against_measurements": {"summary": "Against measurements on dense films and bulk glasses of oxides and oxynitrides, this method's mean error, and its root-mean-square error in a change, were: density 1% low and 5% (45 cases); Young's modulus 18% low and 21% (29 cases); index 1% high and 3% (34 cases); dielectric constant κ 3% low and 37% (76 cases); Tauc gap 13% low and 23% (31 cases, and 1 with no value). Over amorphous materials of all sorts, they were 1% high and 2% for 50 bond lengths, and 1% high and 13% for 53 coordination numbers. No formation energy or thermal conductivity was compared. Those cases had ε∞ from VASP's finite field at one k-point, so the index and κ with our DFT code's ε∞ haven't been compared with measurements.", "properties": {"density": {"bar": "met", "least_change_taken_as_resolved": "12%"}, "Young's modulus": {"bar": "missed, with an error in a change of 21% (23% among films), against a bar of 11% and 64% for predicting no change", "least_change_taken_as_resolved": "26%"}, "refractive index": {"bar": "missed, with an error in a change of 4.1% among films, against a bar of 3.5% and 19% for predicting no change", "least_change_taken_as_resolved": "7%"}, "dielectric constant κ": {"bar": "missed, with an error in a change of 37% (45% among films), against a bar of 15% and 90% for predicting no change", "least_change_taken_as_resolved": "57%"}, "mean bond length": {"bar": "missed, with an error in a change of 2.7% among films, against a bar of 2% and 22% for predicting no change", "least_change_taken_as_resolved": "4%"}, "mean coordination number": {"bar": "missed, with an error in a change of 13% (15% among films), against a bar of 10% and 69% for predicting no change", "least_change_taken_as_resolved": "17%"}}}, "atoms_in_the_cell": {"Ga": 12, "O": 58, "Zn": 24, "Zr": 8}, "density_g_per_cm3": 5.268, "youngs_modulus_gpa": 70.308, "mean_coordination": 4.568, "mean_bond_length_angstrom": 1.979, "formation_energy_ev_per_atom": -2.136, "static_dielectric_constant": 16.021, "refractive_index": 2.017, "bulk_modulus_gpa": 62.59, "shear_modulus_gpa": 26.778, "electronic_dielectric_constant": 3.93, "hse06_gap_between_levels_at_gamma_ev": 3.388, "failures": [], "structure_from_the_learned_potential": {"cubic_cell_side_angstrom": 10.941, "positions_angstrom": {"Ga": [[2.041, 2.39, 0.859], [2.978, 10.207, 8.444], [10.625, 1.492, 4.488], [9.711, 4.647, 4.148], [3.808, 3.946, 7.093], [5.04, 0.834, 6.504], [9.448, 5.657, 9.4], [2.076, 0.238, 3.53], [0.581, 4.891, 6.801], [10.892, 0.65, 9.57], [8.952, 8.938, 10.196], [8.778, 7.883, 6.921]], "O": [[4.664, 9.139, 8.637], [7.647, 3.245, 6.893], [8.07, 10.852, 3.19], [5.183, 0.758, 1.608], [5.555, 6.216, 3.872], [2.587, 6.365, 3.72], [4.745, 2.629, 6.004], [7.511, 10.133, 10.395], [9.131, 7.1, 10.507], [9.411, 1.019, 5.745], [6.277, 2.285, 3.496], [5.796, 9.07, 3.072], [3.971, 0.437, 4.141], [6.294, 2.135, 10.608], [7.732, 4.887, 9.412], [9.303, 1.308, 8.978], [0.173, 7.917, 2.977], [2.932, 8.969, 0.71], [9.24, 1.504, 0.951], [2.248, 0.847, 1.793], [7.288, 6.817, 7.415], [2.422, 9.344, 3.675], [6.93, 6.697, 1.572], [9.3, 8.972, 8.374], [1.96, 8.683, 8.886], [4.989, 3.98, 8.753], [6.325, 0.142, 5.428], [2.413, 4.992, 6.511], [0.042, 5.44, 5.11], [7.891, 8.622, 5.441], [10.528, 8.233, 6.26], [10.04, 2.927, 3.487], [3.68, 2.922, 0.116], [3.299, 6.244, 1.127], [3.515, 0.326, 9.887], [4.565, 8.004, 5.825], [1.158, 3.859, 1.606], [3.934, 3.472, 2.736], [3.396, 10.832, 6.724], [7.973, 4.739, 4.679], [5.795, 0.858, 8.183], [10.564, 10.108, 10.727], [1.021, 0.068, 8.12], [2.974, 2.469, 8.024], [9.622, 5.391, 2.43], [2.05, 4.833, 9.661], [5.42, 4.729, 0.726], [1.508, 1.489, 4.885], [10.283, 5.828, 7.827], [0.051, 0.116, 3.251], [0.822, 7.175, 0.661], [8.922, 8.871, 1.366], [4.666, 6.625, 9.33], [10.149, 4.481, 10.67], [0.892, 2.007, 10.391], [7.65, 3.806, 1.587], [5.061, 5.316, 6.567], [0.242, 3.071, 7.266]], "Zn": [[0.936, 5.331, 0.192], [4.079, 2.412, 4.235], [1.733, 1.439, 6.815], [5.223, 7.478, 7.588], [9.918, 7.114, 1.532], [3.936, 6.188, 5.157], [7.276, 5.481, 3.087], [4.982, 6.313, 2.066], [6.241, 7.901, 4.715], [3.656, 10.766, 0.868], [2.531, 4.751, 2.692], [9.297, 2.241, 7.309], [7.162, 8.541, 1.92], [0.288, 9.133, 7.769], [1.097, 8.804, 10.616], [0.097, 7.363, 4.728], [3.706, 8.103, 10.077], [7.055, 3.028, 5.063], [6.162, 10.123, 9.134], [3.641, 9.529, 5.189], [1.3, 3.217, 8.94], [8.263, 10.488, 5.309], [7.937, 1.217, 10.295], [7.224, 5.374, 0.215]], "Zr": [[5.643, 2.844, 1.556], [3.924, 5.094, 10.331], [5.966, 0.13, 3.374], [9.579, 10.719, 1.917], [4.635, 1.984, 9.432], [6.743, 4.847, 7.649], [2.078, 7.777, 2.349], [9.642, 3.496, 1.42]]}}, "structure_relaxed_by_dft": {"cubic_cell_side_angstrom": 10.86, "positions_angstrom": {"Ga": [[2.038, 2.397, 0.938], [2.979, 10.115, 8.371], [10.559, 1.502, 4.506], [9.578, 4.651, 4.145], [3.759, 3.954, 7.052], [5.03, 0.824, 6.418], [9.323, 5.541, 9.311], [2.088, 0.245, 3.542], [0.533, 4.891, 6.749], [10.81, 0.644, 9.557], [8.913, 8.817, 10.122], [8.864, 7.651, 6.872]], "O": [[4.672, 9.062, 8.529], [7.607, 3.181, 6.8], [8.08, 10.776, 3.232], [5.192, 0.74, 1.595], [5.488, 6.168, 3.79], [2.45, 6.387, 3.779], [4.721, 2.636, 5.968], [7.338, 9.87, 10.454], [8.989, 6.972, 10.418], [9.434, 0.903, 5.794], [6.205, 2.286, 3.473], [5.787, 9.015, 2.928], [3.99, 0.434, 4.142], [6.242, 2.133, 10.54], [7.632, 4.723, 9.346], [9.181, 1.22, 8.966], [0.147, 8.011, 2.925], [2.953, 8.883, 0.69], [9.174, 1.433, 1.004], [2.245, 0.809, 1.787], [7.264, 6.737, 7.424], [2.431, 9.264, 3.671], [6.806, 6.768, 1.458], [9.251, 8.883, 8.297], [1.983, 8.574, 8.781], [4.937, 3.967, 8.687], [6.331, 0.046, 5.415], [2.366, 5.019, 6.503], [0.067, 5.394, 5.033], [7.951, 8.422, 5.384], [10.602, 8.139, 6.19], [9.879, 2.906, 3.513], [3.641, 2.913, 0.097], [3.185, 6.167, 1.171], [3.515, 0.308, 9.812], [4.639, 7.969, 5.745], [1.072, 3.838, 1.655], [3.772, 3.392, 2.68], [3.367, 10.771, 6.668], [7.843, 4.826, 4.67], [5.794, 0.869, 8.109], [10.5, 10.001, 10.669], [1.023, 0.09, 8.092], [2.928, 2.472, 7.987], [9.502, 5.363, 2.408], [1.993, 4.854, 9.581], [5.347, 4.723, 0.756], [1.552, 1.585, 4.858], [10.023, 5.848, 7.662], [0.114, 0.115, 3.311], [0.76, 7.138, 0.65], [8.847, 8.785, 1.365], [4.72, 6.574, 9.322], [10.076, 4.367, 10.543], [0.882, 1.995, 10.377], [7.57, 3.802, 1.584], [5.014, 5.32, 6.522], [0.178, 3.093, 7.258]], "Zn": [[0.883, 5.297, 0.219], [3.982, 2.415, 4.228], [1.733, 1.436, 6.778], [5.283, 7.42, 7.514], [9.789, 7.081, 1.566], [3.912, 6.197, 5.11], [7.232, 5.515, 2.975], [4.918, 6.359, 2.0], [6.292, 7.838, 4.569], [3.671, 10.679, 0.866], [2.44, 4.757, 2.757], [9.195, 2.162, 7.296], [6.923, 8.686, 1.422], [0.302, 9.147, 7.658], [1.102, 8.703, 10.476], [0.35, 7.305, 4.657], [3.749, 8.063, 9.982], [6.985, 3.074, 4.986], [6.171, 10.072, 9.008], [3.666, 9.455, 5.156], [1.25, 3.204, 8.919], [8.285, 10.302, 5.315], [7.864, 1.195, 10.328], [7.117, 5.421, 0.15]], "Zr": [[5.582, 2.843, 1.557], [3.869, 5.061, 10.263], [5.99, 0.113, 3.362], [9.582, 10.549, 1.975], [4.598, 1.972, 9.345], [6.705, 4.79, 7.558], [2.044, 7.757, 2.301], [9.557, 3.435, 1.422]]}}, "run_times": ["r²SCAN response to a field in our DFT code, 4 runs (97 to 102 atoms): 27 to 29 s each on one H100."]}